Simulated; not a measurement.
{"formula": "Rb2ZnPdF6", "space_group": "Fm-3m", "property": "refractive index and optical absorption", "method": {"name": "r²SCAN by independent particles, moved to HSE06's gap, without excitons, local fields, phonons or spin–orbit coupling", "program": "dft", "known_error": "We have no test on magnets, and in our tests on 54 other crystals with direct gaps over 1.2 eV, it missed the refractive index measured below the gap by 3% on average."}, "notes": ["The onsets share the error of HSE06's gap. In our one test on a magnet of a 4d or 5d metal HSE06's gap was about 2 eV wider than the measured one, and in 44 magnetic insulators of 3d metals it missed by 0.7 eV on average.", "The remaining notes are on the crystal's structure and ground state.", "r²SCAN can choose the wrong magnetic order, or give one to a crystal that really has none."], "caution": "Some of these results are doubtful; see the notes after them.", "structure": {"cell": {"a": 8.419}, "sites": [["Rb", "8c", 0.25, 0.25, 0.25], ["Zn", "4a", 0, 0, 0], ["Pd", "4b", 0.5, 0.5, 0.5], ["F", "24e", 0.2408, 0, 0]], "relaxed_in": "r²SCAN", "starting_structure": "a calculated one from the Alexandria database"}, "values": {"refractive_index_at_long_wavelengths": 1.61, "electronic_permittivity": 2.6, "refractive_index_at_589_nm": 1.64, "abbe_number": 25, "onset_of_direct_absorption_at_1_per_μm_eV": 3.73, "onset_above_band_gap_eV": 0.44, "onset_of_direct_absorption_at_10_per_μm_eV": 4.05, "direct_absorption_at_589_nm_per_μm": 0, "efficiency_of_an_ideal_solar_cell_0.5_μm_thick_by_direct_absorption_percent": 0.5}, "ground_state": {"method": "r²SCAN", "program": "dft", "energy_above_hull_meV_per_atom": 13, "magnetic_order": "antiferromagnetic"}, "notes_on_the_results": {"notes": ["Every transition is moved up by 1.75 eV, which makes the least direct gap 3.48 eV, as in HSE06. The band gap in HSE06 is 3.29 eV, and without phonons nothing is absorbed between the two.", "The transition across r²SCAN's least direct gap is forbidden or nearly so: its Kane energy 2|p|²/m is under 0.01 eV. No transition at that point up to 3.0 eV higher has a mean Kane energy of 1 eV.", "The polarisations' onsets lie close together: their spread, from where one reaches 1 per μm to where all do, is 0.03 eV.", "Up to 10 eV, the mean ε₂, smoothed by 0.1 eV, has 5 peaks, of which the lowest in energy and the most prominent are 1.6 at 4.2 eV, 3.3 at 5.8 eV, 1.1 at 8.4 eV and 1.2 at 9.4 eV.", "The shift exceeds the gap that it corrects, so the strength of the absorption near the edge is uncertain. Where that absorption is strong, the index is uncertain too, even at long wavelengths. In a magnet one shift for all transitions is crude, and those within an ion's own shell, which colour many such crystals, are missing. Its magnetic order, with its orbitals, has less symmetry than the given structure, and so adds to any difference between polarisations. Domains, or warmth, would average that part out.", "The order of its spins splits polarisations that the given structure makes alike, so the spread of the onsets is unsure, and the birefringence may owe something to that order.", "The remaining notes are on the crystal's structure and ground state.", "Without a U, the gap in r²SCAN of a compound with moments on an open d shell can be several times too narrow."]}, "run_times": {"this_property": ["HSE06 single point with band energies (20 atoms, 32 k-points, bands at 1 k-point, spin-polarised): 39 s on 16 vCPUs (Intel Xeon).", "r²SCAN single point with independent-particle optics (20 atoms, 216 k-points, 163 bands, k·p interpolation between the k-points, spin-polarised): 81 s on 16 vCPUs (Intel Xeon).", "r²SCAN single point with independent-particle optics (20 atoms, 216 k-points, 1 k-point for the optics, 40 empty bands, spin-polarised): 36 s on 16 vCPUs (Intel Xeon).", "Together these used 42 vCPU-minutes."]}}